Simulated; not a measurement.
{"formula": "CeRhSb", "space_group": "Pnma", "property": "plasma frequency and Fermi velocity", "method": {"name": "r²SCAN", "program": "The DFT code and BoltzTraP2 26.3.1", "known_error": "In our tests on 28 metals, its plasma frequencies missed the measured ones by 13% in the median and were mostly too high, most of all in the magnets Fe and FeSn, at 1.7 and 2.6 times the measured."}, "notes": ["BoltzTraP2 interpolated the bands from 6012 irreducible k-points. The sums over the Fermi surface are at 300 K, without spin–orbit coupling, averaged over magnetic domains. The plasma frequency is Drude's, unscreened. All electrons are taken to have one mean free path λ, which isn't calculated. Correlations that make electrons heavier are left out.", "These are the figures of the magnetic order that is given, and can change much with that order.", "Where Ce's 4f states lie at the Fermi level, their correlation can make the real velocity and plasma frequency far lower.", "The remaining notes are on the crystal's structure and ground state.", "r²SCAN leaves the 4f electron of trivalent Ce at the Fermi level, which can make an insulator a metal. A partly filled 4f shell has several states in r²SCAN, and a calculation can end in one that is up to 0.1 eV per atom above the lowest.", "r²SCAN can give a metal moments that are too large, or that the real one lacks, and can choose the wrong order."], "caution": "The crystal's structure or ground state is in some doubt; see the notes after the results.", "values": {"plasma_frequency_eV": 1.87, "rms_fermi_velocity_1e5_m_per_s": 1.8, "resistivity_times_mean_free_path_1e-16_ohm_m2": 29.2, "lowest_plasma_frequency_eV": 1.77, "highest_plasma_frequency_eV": 1.96, "resistivity_times_mean_free_path_along_best_axis_1e-16_ohm_m2": 28.4, "resistivity_times_mean_free_path_along_worst_axis_1e-16_ohm_m2": 29.9}, "structure": {"cell": {"a": 7.437, "b": 4.66, "c": 7.811}, "sites": [["Ce", "4c", 0.0155, 0.25, 0.1998], ["Rh", "4c", 0.2967, 0.25, 0.92], ["Sb", "4c", 0.1854, 0.25, 0.5906]], "relaxed_in": "r²SCAN", "starting_structure": "a measured one from the Crystallography Open Database"}, "ground_state": {"method": "r²SCAN", "program": "dft", "energy_above_hull_meV_per_atom": 0, "magnetic_order": "antiferromagnetic"}, "notes_on_the_results": {"notes": ["The plasma frequency is 1.96 eV along c, 1.87 along b and 1.77 along a, with a root mean square of 1.87. On their own k-mesh, these sums have 0.93 states per eV and atom at the Fermi level.", "The resistivity times λ is 28.4 × 10⁻¹⁶ Ω m² along c, 29.3 along b and 29.9 along a, with a harmonic mean of 29.2.", "The remaining notes are on the crystal's structure and ground state.", "A further run with spin–orbit coupling ended with markedly other moments than the ground state's, which may or may not be the coupling's doing."]}, "run_times": {"this_property": ["r²SCAN single point with band energies, 43 runs (24 atoms, 192 k-points, spin-polarised): from 6.5 min (bands at 48 k-points) to 13 min (bands at 301 k-points) on 16 vCPUs (AMD EPYC), summing to 7.3 h.", "BoltzTraP2, band interpolation and Boltzmann transport, 5 runs (24 atoms, 28 bands): from 3 s (109 irreducible k-points) to 30 s (2,151 irreducible k-points) on 4 vCPUs (AMD EPYC), summing to 52 s.", "BoltzTraP2, band interpolation and Boltzmann transport (24 atoms, 28 bands, 6,012 irreducible k-points): 1.7 min on 32 vCPUs (Intel Xeon).", "Together these used 117 vCPU-hours."]}}